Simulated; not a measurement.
{"formula": "KOsBr6", "space_group": "C2/c", "property": "refractive index and optical absorption", "method": {"name": "r²SCAN+rVV10 by independent particles, moved to HSE06's gap, without excitons, local fields, phonons or spin–orbit coupling", "program": "dft", "known_error": "We have no test on magnets, and in our tests on 54 other crystals with direct gaps over 1.2 eV, it missed the refractive index measured below the gap by 3% on average."}, "notes": ["In a magnet one shift for all transitions is crude, and those within an ion's own shell, which colour many such crystals, are missing. If p, d or f levels of Os form a band edge, spin–orbit coupling mixes them, which can brighten a weak or forbidden transition, though not one that parity forbids, and can shrink the spread between polarisations.", "Spin–orbit coupling, which is left out, may change the gap and this spectrum.", "The onsets share the error of HSE06's gap. In our one test on a magnet of a 4d or 5d metal HSE06's gap was about 2 eV wider than the measured one, and in 44 magnetic insulators of 3d metals it missed by 0.7 eV on average.", "The remaining notes are on the crystal's structure and ground state.", "Without a U, the gap in r²SCAN+rVV10 of a compound with moments on an open d shell can be several times too narrow.", "With spin–orbit coupling a gap in r²SCAN+rVV10 is usually too narrow, so it needn't be nearer the real one than the gap without.", "The magnetic orders were compared without spin–orbit coupling, which is strong on Os, and can change which is lowest.", "r²SCAN+rVV10 can choose the wrong magnetic order, or give one to a crystal that really has none."], "caution": "The crystal's structure or ground state is in some doubt; see the notes after the results.", "structure": {"cell": {"a": 10.134, "b": 8.699, "c": 11.292, "beta": 95.31}, "sites": [["K", "4e", 0, 0.5124, 0.25], ["Os", "4c", 0.25, 0.25, 0], ["Br", "8f", 0.0255, 0.1758, 0.9197], ["Br", "8f", 0.1846, 0.4763, 0.5088], ["Br", "8f", 0.1893, 0.2054, 0.2052]], "relaxed_in": "r²SCAN+rVV10", "starting_structure": "a calculated one from the Alexandria database"}, "values": {"refractive_index_at_long_wavelengths": 2.44, "electronic_permittivity": 5.95, "refractive_index_at_589_nm": 2.85, "refractive_index_at_589_nm_by_polarisation": {"perpendicular to the bc plane": 2.8, "along b": 2.71, "along c": 3.09}, "birefringence_at_long_wavelengths": 0.182, "birefringence_at_589_nm": 0.382, "abbe_number": null, "onset_of_direct_absorption_at_1_per_μm_eV": 1.67, "onset_above_band_gap_eV": 0.07, "onset_of_direct_absorption_at_10_per_μm_eV": 1.86, "direct_absorption_at_589_nm_per_μm": 31, "efficiency_of_an_ideal_solar_cell_0.5_μm_thick_by_direct_absorption_percent": 28.2}, "ground_state": {"method": "r²SCAN+rVV10", "program": "dft", "energy_above_hull_meV_per_atom": 0, "magnetic_order": "antiferromagnetic"}, "notes_on_the_results": {"notes": ["Every transition is moved up by 0.75 eV, which makes the least direct gap 1.63 eV, as in HSE06. The band gap in HSE06 is 1.60 eV, and without phonons nothing is absorbed between the two.", "The transition across r²SCAN+rVV10's least direct gap is weak: its Kane energy 2|p|²/m is 0.11 eV, as a mean over polarisations. That is summed over the 3 transitions within about 0.03 eV of the lowest. The first transition at that point whose mean Kane energy is 1 eV or more lies 2.40 eV higher.", "Some polarisation reaches 1 per μm at 1.64 eV, and at 1.74 eV all of them do, a spread of 0.10 eV. The first polarisation lies along a and the last along c, 85° apart.", "Up to 9 eV, the mean ε₂, smoothed by 0.1 eV, has peaks of 8.4 at 2.1 eV, 4.3 at 4.5 eV and 4.4 at 6.8 eV.", "Light of 589 nm lies above the direct gap, so the index there is the real part of a complex one, which we haven't tested and which can change fast with the wavelength. The mean index doesn't rise from 656 nm to 486, where it is 3.96 and 1.96, so it has no Abbe number.", "Sunlight (AM1.5G) offers 25.3 mA/cm² above the band gap of 1.60 eV, of which a film 500 nm thick on a mirror, with no reflection at its front, absorbs 23.5. With only the radiative loss of a perfect absorber with that gap, a film's efficiency would be 28.2%.", "The remaining notes are on the crystal's structure and ground state.", "The ground state's band edges weren't searched for again with spin–orbit coupling, so its gap with that may be too wide."]}, "run_times": {"this_property": ["HSE06 single point with band energies (32 atoms, 8 k-points, bands at 5 k-points, spin-polarised): 1.9 min on 32 vCPUs (Intel Xeon).", "r²SCAN+rVV10 single point with independent-particle optics (32 atoms, 48 k-points, 24-point k-mesh for the optics, 326 bands, k·p interpolation between the k-points, spin-polarised): 2.1 min on 16 vCPUs (Intel Xeon).", "r²SCAN+rVV10 single point with independent-particle optics (32 atoms, 48 k-points, 1 k-point for the optics, 71 empty bands, spin-polarised): 94 s on 16 vCPUs (AMD EPYC).", "Together these used 2.0 vCPU-hours."]}}